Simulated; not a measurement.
{"formula": "CuInHfS4", "space_group": "Imma", "property": "Seebeck coefficient against doping and temperature", "of": {"carriers": "electrons"}, "method": {"name": "Boltzmann equation at a constant relaxation time, on r²SCAN's bands with spin–orbit coupling", "program": "The DFT code and BoltzTraP2 26.3.1", "known_error": "In our tests on 18 doped crystals with gaps under 1 eV in r²SCAN, it missed 76 measured coefficients by 24 μV/K in the median, and nine in ten by under 100."}, "notes": ["BoltzTraP2 interpolated the bands from 189 k-points that symmetry leaves distinct, and misses further points near the edges by about 2 meV.", "The undoped values hang on the gap, and the coefficient above all on the assumption that electrons and holes have the same relaxation time. At 300 K they hold only for a perfect crystal, since a real one's defects can outnumber so few carriers. At 300 K the coefficient can be tens of μV/K off, since the sums count no state over 18 kT from the Fermi level.", "Each mass is that of one parabolic band with as many electrons and the same conductivity or Seebeck coefficient. Those are of the electrons alone, and count the undoped crystal's own among them.", "The values without an axis are for grains of all orientations side by side.", "While one sign of carrier conducts, the coefficient depends on how the relaxation time changes with energy, and not on its length. The second set of values has scattering in proportion to the density of states, which in doped crystals missed measurements by more, nearly always falling short, and sometimes had the wrong sign.", "Doping only moves the Fermi level in the static crystal's bands, which is crude at 10²¹ per cm³. Phonon drag and polarons are left out, and whether the crystal can be so doped or so heated isn't calculated.", "The remaining notes are on the crystal's structure and ground state.", "r²SCAN puts Cu's and Ag's filled d levels too high, so such a compound's gap is typically 0.6 to 1.1 eV too narrow, and can close."], "caution": "Some of these results are doubtful; see the notes after them.", "values": {"net_doping_per_cm3": [1e+18, 1e+19, 1e+20, 1e+21], "seebeck_coefficient_microvolt_per_K": {"300 K": [-365, -181, -60, -28], "600 K": [-421, -275, -122, -56], "900 K": [-191, -290, -179, -80]}, "seebeck_coefficient_with_scattering_by_density_of_states_microvolt_per_K": {"300 K": [-305, -127, -19, -2], "600 K": [-387, -205, -50, -6], "900 K": [-303, -245, -87, -10]}, "seebeck_coefficient_by_axis_microvolt_per_K": {"a": {"300 K": [-366, -182, -65, -34], "600 K": [-422, -283, -136, -67], "900 K": [-190, -304, -200, -95]}, "b": {"300 K": [-365, -180, -58, -16], "600 K": [-430, -272, -116, -34], "900 K": [-232, -292, -165, -51]}, "c": {"300 K": [-366, -181, -57, -36], "600 K": [-398, -270, -110, -67], "900 K": [-115, -259, -163, -93]}}, "conductivity_over_relaxation_time_1e18_per_ohm_m_s": {"300 K": [0.073, 0.7, 5.4, 33], "600 K": [0.07, 0.61, 5.0, 32], "900 K": [0.32, 0.63, 4.6, 30]}, "conductivity_over_relaxation_time_by_axis_1e18_per_ohm_m_s": {"a": {"300 K": [0.075, 0.72, 5.8, 49], "600 K": [0.073, 0.64, 5.6, 48], "900 K": [0.37, 0.7, 5.4, 46]}, "b": {"300 K": [0.1, 0.96, 7.3, 35], "600 K": [0.093, 0.82, 6.6, 33], "900 K": [0.4, 0.81, 5.8, 30]}, "c": {"300 K": [0.044, 0.43, 3.3, 13], "600 K": [0.043, 0.36, 2.9, 14], "900 K": [0.21, 0.37, 2.5, 14]}}, "undoped_seebeck_coefficient_microvolt_per_K": {"300 K": -382, "600 K": -204, "900 K": -160}, "undoped_seebeck_coefficient_with_scattering_by_density_of_states_microvolt_per_K": {"300 K": -842, "600 K": -460, "900 K": -308}, "undoped_seebeck_coefficient_by_axis_microvolt_per_K": {"a": {"300 K": -238, "600 K": -171, "900 K": -155}, "b": {"300 K": -669, "600 K": -297, "900 K": -208}, "c": {"300 K": -144, "600 K": -90, "900 K": -76}}, "undoped_conductivity_over_relaxation_time_1e18_per_ohm_m_s": {"300 K": 4e-05, "600 K": 0.027, "900 K": 0.31}, "undoped_conductivity_over_relaxation_time_by_axis_1e18_per_ohm_m_s": {"a": {"300 K": 4.5e-05, "600 K": 0.029, "900 K": 0.35}, "b": {"300 K": 4.6e-05, "600 K": 0.033, "900 K": 0.37}, "c": {"300 K": 2.8e-05, "600 K": 0.018, "900 K": 0.2}}, "undoped_carriers_of_each_sign_per_cm3": {"300 K": 380000000000000.0, "600 K": 3.2e+17, "900 K": 4.4e+18}, "fermi_level_above_the_conduction_band_bottom_eV": {"300 K": [-0.04, 0.03, 0.17, 0.49], "600 K": [-0.15, -0.02, 0.15, 0.47], "900 K": [-0.16, -0.09, 0.11, 0.46]}, "conductivity_mass_in_electron_masses": {"300 K": [0.39, 0.4, 0.52, 0.86], "600 K": [0.45, 0.47, 0.56, 0.89], "900 K": [0.54, 0.54, 0.62, 0.93]}, "seebeck_mass_in_electron_masses": {"300 K": [0.37, 0.38, 0.44, 0.93], "600 K": [0.41, 0.42, 0.5, 0.94], "900 K": [0.49, 0.5, 0.57, 0.93]}, "highest_power_factor_over_relaxation_time_1e10_W_per_m_K2_s": {"300 K": 3.3, "600 K": 11, "900 K": 20}, "doping_at_that_power_factor_per_cm3": {"300 K": 5e+20, "600 K": 6e+20, "900 K": 6e+20}, "seebeck_coefficient_at_that_power_factor_microvolt_per_K": {"300 K": -42, "600 K": -71, "900 K": -98}, "with_a_coefficient_of_at_least_100_microvolt_per_K": {"highest_power_factor_over_relaxation_time_1e10_W_per_m_K2_s": {"300 K": 2.4, "600 K": 8.2, "900 K": 20}, "doping_at_that_power_factor_per_cm3": {"300 K": 2e+19, "600 K": 2e+20, "900 K": 6e+20}, "seebeck_coefficient_at_that_power_factor_microvolt_per_K": {"300 K": -134, "600 K": -100, "900 K": -101}}, "gap_of_these_bands_eV": 0.54}, "structure": {"cell": {"a": 7.321, "b": 7.398, "c": 10.643}, "sites": [["Cu", "4e", 0, 0.25, 0.6203], ["In", "4a", 0, 0, 0], ["Hf", "4c", 0.25, 0.25, 0.25], ["S", "8h", 0, 0.0093, 0.2546], ["S", "8i", 0.2469, 0.25, 0.0085]], "relaxed_in": "r²SCAN", "starting_structure": "a calculated one from the Alexandria database"}, "ground_state": {"method": "r²SCAN", "program": "dft", "energy_above_hull_meV_per_atom": 26, "magnetic_order": "none"}, "notes_on_the_results": {"notes": ["The undoped crystal's own electrons and holes change the coefficient by 10 μV/K or more up to 10¹⁸ per cm³ at 600 K and up to 10¹⁹ at 900 K, and the second set's often at heavier doping and lower temperature too. Those values hang on the gap, and on giving electrons and holes the same relaxation time. r²SCAN usually makes a gap too narrow. HSE06 gives these bands a gap of 1.29 eV.", "The bands have a gap of 0.54 eV, against a gap of 0.54 eV without spin–orbit coupling.", "Within 0.3 eV of their bottom, the conduction bands have minima at Γ (one valley).", "The highest power factor is sought among the dopings of 10¹⁷ to 10²¹ per cm³ that give the coefficient the carriers' own sign, and leave the Fermi level within 0.5 eV of the gap. At 300, 600 and 900 K its coefficient is under 100 μV/K in size, so the carriers' own conduction of heat would leave a poor thermoelectric."]}, "run_times": {"this_property": ["r²SCAN+SOC single point with band energies, 3 runs (14 atoms, 72 k-points): from 11 s (bands at 27 k-points) to 66 s (bands at 99 k-points) on 16 vCPUs, summing to 2.1 min.", "BoltzTraP2, band interpolation and Boltzmann transport (14 atoms, 11 bands, 189 irreducible k-points): 4 s on 4 vCPUs (AMD EPYC).", "BoltzTraP2, band interpolation and search for valleys (14 atoms, 11 bands, 189 irreducible k-points): 2 s on 4 vCPUs (AMD EPYC).", "Together these used 34 vCPU-minutes."]}}